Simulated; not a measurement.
{"formula": "NaPrW2O8", "space_group": "C2/m", "property": "effective masses", "method": {"name": "r²SCAN without spin–orbit coupling or phonons, as the bare bands' conductivity masses, averaged over each edge's carriers at 300 K", "program": "Our DFT code and BoltzTraP2 26.3.1"}, "notes": ["A carrier's mass is the harmonic mean over directions.", "The distance to the next band is the least at one k-point, among the states within 0.1 eV of the edge.", "Spin–orbit coupling on its heavy atoms can change the masses markedly.", "Real 4f levels, which are left out, can lie within the gap, and then take the place of a band edge.", "Coordinates of k are in the reciprocal axes of the conventional cell.", "The remaining notes are on the crystal's structure and ground state.", "Pr is calculated as trivalent, with its 4f electrons held in the core, so their moment and levels are left out. Its PAW file is pslibrary's, regenerated with an added f projector that was set by agreement with VASP.", "Pr's filled 4f level can really lie above the anions' bands, and narrow the gap greatly.", "The gap in r²SCAN is usually too narrow, unless a real 4f level lies inside it.", "The ground state's values with spin–orbit coupling are our DFT code's without it, plus the changes that VASP finds in r²SCAN, since our DFT code can't add it with our PAW files that hold 4f electrons in the core."], "caution": "Some of these results are doubtful; see the notes after them.", "structure": {"cell": {"a": 10.196, "b": 10.968, "c": 7.373, "beta": 127.48}, "sites": [["Na", "4i", 0.2061, 0, 0.5129], ["Pr", "4g", 0, 0.1974, 0], ["W", "4h", 0, 0.3375, 0.5], ["W", "4i", 0.2908, 0, 0.0339], ["O", "4i", 0.0642, 0, 0.8707], ["O", "4i", 0.484, 0, 0.6652], ["O", "8j", 0.0502, 0.2385, 0.3613], ["O", "8j", 0.1797, 0.3752, 0.0912], ["O", "8j", 0.2209, 0.3785, 0.746]], "relaxed_in": "r²SCAN", "starting_structure": "a guess, made by putting other elements into another crystal's structure, and relaxing or resizing it with learned potentials"}, "values": {"electron_mass_mₑ": 2.2, "electron_masses_by_direction_mₑ": {"at 6° from the normal to the bc plane": 1.3, "at 6° from c": 2.1, "along b": 7.3}, "electron_density_of_states_mass_mₑ": 3.3, "effective_density_of_conduction_states_at_300_K_per_cm3": 1.5e+20, "conduction_bottom_at": "near k = (0, 0.46, 0)", "distance_to_the_next_conduction_band_eV": 0.09, "hole_mass_mₑ": 6.6, "hole_masses_by_direction_mₑ": {"at 11° from the normal to the bc plane": 3.8, "along b": 5.8, "at 11° from c": 44}, "hole_density_of_states_mass_mₑ": 9.7, "effective_density_of_valence_states_at_300_K_per_cm3": 7.6e+20, "valence_top_at": "near k = (0, 0.46, 0)", "distance_to_the_next_valence_band_eV": 0.02}, "ground_state": {"method": "r²SCAN", "program": "our DFT code", "energy_above_hull_meV_per_atom": 0, "magnetic_order_without_4f_moments": "none"}, "notes_on_the_results": {"on_the_method": {"known_error": "We have no test on bands as narrow as its holes', whose masses depend strongly on the functional, and whose real carriers often hop as small polarons."}}, "run_times": {"this_property": ["Our DFT code, r²SCAN single point with band energies, 5 runs (24 atoms, 3×3×3 k-mesh): from 13 s (bands at 48 k-points) to 41 s (bands at 320 k-points) on 16 vCPUs (Intel Xeon), summing to 2.1 min.", "Our DFT code, r²SCAN single point with band energies (24 atoms, 3×3×3 k-mesh, bands at 2 k-points): 16 s on 4 vCPUs (Intel Xeon).", "BoltzTraP2, band interpolation and Boltzmann transport (24 atoms, 11 bands, 560 irreducible k-points): 7 s on 4 vCPUs (AMD EPYC).", "Together these used 35 vCPU-minutes."]}}